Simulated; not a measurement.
{"formula": "RbTlAg2Cl6", "space_group": "R3", "property": "spin–orbit splittings at the band edges", "method": {"name": "r²SCAN with spin–orbit coupling", "program": "dft", "known_error": "In our tests on 11 semiconductors with no atom heavier than tellurium, r²SCAN's split-off energies were typically 5% under the measured ones (in Carrier and Wei, arXiv:cond-mat/0403409), while its gaps are usually too narrow, and its spin splittings have had only one test against measurement (Sakano et al., arXiv:1205.3005)."}, "notes": ["The bands, and so the gap, were made self-consistent with spin–orbit coupling, with no atom moved.", "Coordinates of k are in the reciprocal axes of the conventional cell.", "The remaining notes are on the crystal's structure and ground state.", "r²SCAN+rVV10 puts Cu's and Ag's filled d levels too high, so such a compound's gap is typically 1 to 2 eV too narrow, and can close."], "values": {"r²SCAN_gap_without_the_coupling_eV": 0.92, "r²SCAN_gap_with_the_coupling_eV": 0.9, "valence_top_at": "near k = (0, 0, 0.37)", "conduction_bottom_at": "Γ", "valence_spin_splitting_meV": 30, "conduction_spin_splitting_meV": 0, "conduction_spin_splitting_coefficient_α_eV_Å": "under 0.05"}, "structure": {"cell": {"a": 6.941, "c": 19.178}, "sites": [["Rb", "3a", 0, 0, 0], ["Tl", "3a", 0, 0, 0.4681], ["Ag", "3a", 0, 0, 0.277], ["Ag", "3a", 0, 0, 0.8027], ["Cl", "9b", 0.0151, 0.3408, 0.2067], ["Cl", "9b", 0.0089, 0.5706, 0.0463]], "relaxed_in": "r²SCAN+rVV10", "starting_structure": "a calculated one from the Alexandria database"}, "ground_state": {"method": "r²SCAN+rVV10", "program": "dft", "energy_above_hull_meV_per_atom": 42, "magnetic_order": "none"}, "notes_on_the_results": {"notes": ["Without the coupling, neither edge is a threefold level that lies clear of the other bands, so no split-off energy is given.", "Spins at the valence edge: the band's two branches lie 30 meV apart. The edge lies 0.123 Å⁻¹ from Γ, where time reversal makes them meet, and 41 meV higher than the band there. That is more than the splitting, so the edge has been moved by something else, and no linear coefficient describes it.", "Spins at the conduction edge: the band's two branches lie within 1 meV of each other. Near Γ they have no splitting that is linear in k, or one with a coefficient under 0.05 eV Å. The fit gives about 0.026, which is too small to be resolved here."]}, "run_times": {"this_property": ["r²SCAN single point, 2 runs (10 atoms): 11 s (50 k-points) and 19 s (162 k-points) on 4 vCPUs (Intel Xeon).", "r²SCAN single point with band energies (10 atoms, 98 k-points, bands at 91 k-points): 19 s on 16 vCPUs (Intel Xeon).", "r²SCAN single point with band energies, 2 runs (10 atoms, 98 k-points): 17 s (bands at 7 k-points) and 22 s (bands at 18 k-points) on 4 vCPUs (Intel Xeon).", "r²SCAN+SOC single point with band energies (10 atoms, 4×4×4 k-mesh, with a search for the band edges over many further k-points): 15 s on 16 vCPUs (AMD EPYC).", "Together these used 14 vCPU-minutes."]}}